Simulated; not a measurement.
{"formula": "GeS", "space_group": "Pnma", "property": "surface energy and band edges", "of": {"face": "(0 0 1)", "termination": "S, with Ge at 0.53 Å beneath it as cut"}, "method": {"name": "r²SCAN+rVV10 on a slab, with HSE06 for the band edges that are marked so", "program": "dft", "known_error": "In our tests on ten faces, ionisation energies were on average 0.4 eV off in HSE06 and 0.8 in r²SCAN, and up to 1.1 and 1.7 too low (MgO), and seven faces' affinities 0.3 and 0.4 eV off on average, and up to 0.9 and 1.2; the surface energy is untested."}, "notes": ["The band edges are the crystal's own, and leave out the face's states in the gap.", "Layers, chains or molecules can stay where the learned potential left them, with forces under the limit, so the outer atoms' moves are unsure.", "The cut parts a slightly buckled plane of atoms, and a face that ends in the whole plane can have very different values.", "The cut breaks 5.2 Ge–S (2.44 Å) bonds per nm², for the two new faces together.", "The slab is bare and stoichiometric. A learned potential (PET-OMat) chose its cut and starting positions, from which r²SCAN+rVV10 relaxed it, with its middle held. A reconstruction may have been missed.", "The remaining notes are on the crystal's structure and ground state.", "The gap in r²SCAN+rVV10 is typically 20 to 30% too narrow, by our tests."], "caution": "Some of these results are doubtful; see the notes after them.", "structure": {"cell": {"a": 10.574, "b": 3.604, "c": 4.424}, "sites": [["Ge", "4c", 0.1244, 0.25, 0.1302], ["S", "4c", 0.3476, 0.25, 0.9902]], "relaxed_in": "r²SCAN+rVV10", "starting_structure": "a measured one from the Crystallography Open Database", "slab": {"atoms": 40, "thickness_A": 22.1, "surface_cell": {"a": 3.6, "b": 10.57, "gamma": 90.0}}}, "values": {"surface_energy_J_per_m2": 0.53, "ionisation_energy_eV": 5.62, "electron_affinity_eV": 4.33, "ionisation_energy_hse06_eV": 5.79, "electron_affinity_hse06_eV": 4.1, "gap_at_face_eV": 1.13, "filled_surface_states_above_valence_top_eV": 0.15, "tensile_surface_stress_averaged_over_directions_N_per_m": 0.7, "outer_atoms_move_out_from_slab_middle_A": {"S": 0.47}}, "measured": ["The measured ionisation energy is 5.74 eV, with a little GeS₂ on the surface, by x-ray photoemission, on a bulk crystal (Smiles et al., 2021).", "A measured value depends on the face, and on how clean and flat the surface was.", "Measured on GeS (Pnma): electron affinity 4.11 eV (photoemission ionisation energy minus band gap).", "Measured on GeS (orthorhombic (GeS-type, Pnma)): ionisation energy 5.7 eV (photoemission).", "Measured on GeS (orthorhombic layered, Pnma): ionisation energy 5.74 eV (XPS)."], "ground_state": {"method": "r²SCAN+rVV10", "program": "dft", "energy_above_hull_meV_per_atom": 20, "magnetic_order": "none"}, "notes_on_the_results": {"notes": ["Relaxing forms new Ge–S bonds of 2.45 Å in place of severed ones.", "It moves S atoms by up to 1.9 Å, so the values are of a face that has rearranged, and may no longer end as it was cut."]}, "run_times": {"this_property": ["The learned potential PET-OMat, first guess at the structure, which DFT may not use (8 atoms): 9 s on 4 vCPUs (Intel Xeon).", "The learned potential PET-OMat, screening and relaxations of candidate slabs, 3 runs (at most 128 atoms): from 60 s (1 face) to 2.6 min (12 faces) on 16 vCPUs (AMD EPYC), summing to 4.8 min.", "r²SCAN+rVV10 relaxation in a fixed cell (8 atoms, 20 k-points, cell with vacuum, 7 steps): 57 s on 4 vCPUs (AMD EPYC).", "r²SCAN+rVV10 relaxation in a fixed cell, 5 runs (cell with vacuum): from 15 s (16 atoms, 20 k-points, 2 steps) to 1.9 min (24 atoms, 10 k-points, 6 steps) on 16 vCPUs, summing to 6.4 min.", "r²SCAN+rVV10 single point, 9 runs: from 7 s (8 atoms, 90 k-points) to 53 s (24 atoms, 12 k-points, cell with vacuum) on 4 vCPUs (AMD EPYC), summing to 3.5 min.", "r²SCAN+rVV10 single point, 3 runs (12 k-points, cell with vacuum): from 26 s (24 atoms) to 36 s (40 atoms) on 16 vCPUs (AMD EPYC), summing to 94 s.", "r²SCAN+rVV10 single point with band energies, 3 runs (cell with vacuum): from 14 s (16 atoms, 30 k-points, bands at 39 k-points) to 84 s (40 atoms, 12 k-points, bands at 21 k-points) on 16 vCPUs, summing to 2.7 min.", "r²SCAN+rVV10 single point with band energies, 2 runs (8 atoms, bands at 1 k-point): 8 s (36 k-points) and 9 s (96 k-points) on 4 vCPUs (AMD EPYC).", "HSE06 single point with band energies (8 atoms, 96 k-points, bands at 3 k-points): 66 s on 16 vCPUs (Intel Xeon).", "HSE06 single point, 3 runs (cell with vacuum): from 16 s (8 atoms, 12 k-points) to 5.5 min (24 atoms, 8 k-points) on 16 vCPUs (AMD EPYC), summing to 11 min.", "Together these used 7.5 vCPU-hours.", "These runs were for 3 cuts of its faces together."]}}